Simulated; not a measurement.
{"formula": "Na2Pd3Si", "space_group": "R-3m", "property": "relaxed structure and formation energy", "method": {"name": "r²SCAN", "program": "dft", "known_error": "On alloys and other crystals with few anions or none in our tests, it missed measured formation enthalpies by 0.05 eV per atom and volumes by 1.5% on average. Its competing phases and elements may have used any of our builds. Put on one zero, their energies agreed within 0.13 meV per atom in nine of ten, but about one magnetic run in fifty ended in another state."}, "notes": ["A learned potential took the relaxation's first steps, and DFT finished it. No distortion of lower symmetry was looked for, except any that an order of spins or orbitals brings, so the crystal may be unstable against one.", "The hull is built from a list of measured and predicted phases of these elements, in the same method. Most of those were relaxed by a learned potential and then loosely by DFT, which in a few left the potential's cell as it was.", "In our tests the cohesive energies of 22 transition metals missed by 0.4 eV per atom on average, and a compound carries its elements' errors in proportion.", "The states at the Fermi level are averaged over about 0.1 eV.", "The formation energy is relative to bcc Na, fcc Pd (ferromagnetic in r²SCAN, unlike the real metal; the moments lower that metal by about 10 meV per Pd atom) and diamond Si.", "Our list of phases has no other structure of this formula, so none was compared."], "values": {"formation_energy_eV_per_atom": -0.444, "energy_above_hull_meV_per_atom": 0, "cohesive_energy_eV_per_atom": 3.63, "band_gap_eV": 0.0, "states_at_fermi_level_per_eV_per_atom": 0.38, "unenhanced_sommerfeld_coefficient_mJ_per_K2_per_mol_of_atoms": 0.89, "density_g_per_cm3": 6.49, "volume_Å3_per_atom": 16.78, "magnetic_order": "none", "dimensions_of_bonding": 3, "is_polar": false, "nearest_neighbours_Å": {"Pd–Si": 2.48, "Na–Na": 2.76}, "neighbours": {"Na": "4 Na (1 at 2.76 and 3 at 3.36 Å), 9 Pd (3 at 2.89 and 6 at 3.09 Å) and 3 Si at 3.24 Å", "Pd": "2 Si at 2.48 Å (180° apart), 4 Pd at 2.77 Å and 6 Na (2 at 2.89 and 4 at 3.09 Å)", "Si": "6 Pd at 2.48 Å and 6 Na at 3.24 Å [icosahedron]"}, "lowest_mixture_of_other_formulas": [{"formula": "Na3Pd20Si6", "space_group": "Fm-3m", "share_of_atoms": 0.604, "formation_energy_eV_per_atom": -0.557, "structure_is_by_analogy": true}, {"formula": "Na", "share_of_atoms": 0.246}, {"formula": "Na3Pd10Si5", "space_group": "R32", "share_of_atoms": 0.15, "formation_energy_eV_per_atom": -0.606, "structure_is_by_analogy": true}], "energy_above_that_mixture_meV_per_atom": -17}, "structure": {"cell": {"a": 5.539, "c": 11.37}, "sites": [["Na", "6c", 0, 0, 0.3785], ["Pd", "9d", 0.5, 0, 0.5], ["Si", "3a", 0, 0, 0]], "relaxed_in": "r²SCAN", "before_relaxation": {"source": "a calculated one from the Open Quantum Materials Database", "space_group": "R-3m", "cell": {"a": 5.595, "c": 11.356}, "sites": [["Na", "6c", 0, 0, 0.379], ["Pd", "9d", 0.5, 0, 0.5], ["Si", "3a", 0, 0, 0]]}}, "notes_on_the_results": {"notes": ["The relaxed crystal is itself among the listed phases, one from OQMD.", "No lower state came from starting with parallel spins."]}, "run_times": {"relaxation_and_ground_state": ["The learned potential PET-MAD, first guess at the structure, which DFT may not use (6 atoms): 15 s on 4 vCPUs (Intel Xeon).", "r²SCAN single point, 5 runs (6 atoms): from 7 s (7×7×7 k-mesh, light settings) to 16 s (10×10×10 k-mesh) on 4 vCPUs (Intel Xeon), summing to 54 s.", "r²SCAN relaxation (6 atoms, 500 k-points, 4 steps): 11 s on 4 vCPUs (Intel Xeon).", "r²SCAN single point with band energies (6 atoms, 484 k-points, bands at 247 k-points): 16 s on 4 vCPUs (Intel Xeon).", "Together these used 6.4 vCPU-minutes."]}}